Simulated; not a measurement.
{"formula": "C20H20N4", "space_group": "P-1", "property": "electric field gradients and quadrupole couplings", "method": {"name": "r²SCAN+rVV10", "program": "dft", "known_error": "In our tests on 74 crystals, 83 quadrupole couplings of various elements lay typically 10% from the measured ones, and within 25% four times in five, though small ones can be far off."}, "notes": ["The gradients are for atoms at rest. Vzz is the tensor's principal value of largest size. A coupling is the size of eQVzz/h, for the isotope's tabulated quadrupole moment Q (Stone, IAEA, INDC(NDS)-0833, 2021). A site's number counts its element's sites in the structure's order.", "Our tests had no ²H, and no ¹⁴N in a molecule. Where water or a CH₃, NH₃ or NH₄ group turns, a measured coupling is an average, and can be far smaller.", "The remaining notes are on the crystal's structure and ground state.", "In a crystal of molecules, the gap in r²SCAN+rVV10 was typically 35 to 45% narrower than by G₀W₀ in our tests."], "structure": {"cell": {"a": 6.037, "b": 7.04, "c": 9.964, "alpha": 79.33, "beta": 75.23, "gamma": 79.34}, "sites": [["C", "2i", 0.0651, 0.2218, 0.0478], ["C", "2i", 0.1024, 0.2251, 0.7996], ["C", "2i", 0.135, 0.7136, 0.1811], ["C", "2i", 0.1733, 0.7138, 0.9339], ["C", "2i", 0.1702, 0.1825, 0.1645], ["C", "2i", 0.2013, 0.1913, 0.9151], ["C", "2i", 0.2569, 0.1963, 0.6583], ["C", "2i", 0.2707, 0.6836, 0.049], ["C", "2i", 0.2646, 0.5362, 0.5651], ["C", "2i", 0.4122, 0.6986, 0.5134], ["H", "2i", 0.1251, 0.5739, 0.6543], ["H", "2i", 0.1522, 0.1889, 0.5837], ["H", "2i", 0.2173, 0.6903, 0.2691], ["H", "2i", 0.1832, 0.5209, 0.4809], ["H", "2i", 0.2793, 0.6908, 0.831], ["H", "2i", 0.3061, 0.8345, 0.4804], ["H", "2i", 0.373, 0.0579, 0.6677], ["H", "2i", 0.3849, 0.1385, 0.9016], ["H", "2i", 0.4549, 0.6368, 0.0363], ["H", "2i", 0.4847, 0.7227, 0.5992], ["N", "2i", 0.2577, 0.149, 0.2588], ["N", "2i", 0.4023, 0.3514, 0.6065]], "relaxed_in": "r²SCAN+rVV10", "starting_structure": "a measured one from the Crystallography Open Database"}, "values": {"sites": {"C1": {"Vzz_1e21_V_per_m2": -2.04, "asymmetry": 0.13}, "C2": {"Vzz_1e21_V_per_m2": 3.0, "asymmetry": 0.19}, "C3": {"Vzz_1e21_V_per_m2": 3.41, "asymmetry": 0.03}, "C4": {"Vzz_1e21_V_per_m2": 2.92, "asymmetry": 0.29}, "C5": {"Vzz_1e21_V_per_m2": -3.74, "asymmetry": 0.05}, "C6": {"Vzz_1e21_V_per_m2": 2.98, "asymmetry": 0.24}, "C7": {"Vzz_1e21_V_per_m2": 1.97, "asymmetry": 0.7}, "C8": {"Vzz_1e21_V_per_m2": 2.97, "asymmetry": 0.08}, "C9": {"Vzz_1e21_V_per_m2": 1.99, "asymmetry": 0.29}, "C10": {"Vzz_1e21_V_per_m2": 2.09, "asymmetry": 0.3}, "H1": {"Vzz_1e21_V_per_m2": 2.71, "asymmetry": 0.04, "isotope": "2H", "quadrupole_coupling_size_MHz": 0.188, "highest_NQR_line_MHz": 0.143}, "H2": {"Vzz_1e21_V_per_m2": 2.53, "asymmetry": 0.04, "isotope": "2H", "quadrupole_coupling_size_MHz": 0.175, "highest_NQR_line_MHz": 0.133}, "H3": {"Vzz_1e21_V_per_m2": 2.78, "asymmetry": 0.05, "isotope": "2H", "quadrupole_coupling_size_MHz": 0.192, "highest_NQR_line_MHz": 0.147}, "H4": {"Vzz_1e21_V_per_m2": 2.55, "asymmetry": 0.05, "isotope": "2H", "quadrupole_coupling_size_MHz": 0.176, "highest_NQR_line_MHz": 0.135}, "H5": {"Vzz_1e21_V_per_m2": 2.85, "asymmetry": 0.07, "isotope": "2H", "quadrupole_coupling_size_MHz": 0.197, "highest_NQR_line_MHz": 0.151}, "H6": {"Vzz_1e21_V_per_m2": 2.67, "asymmetry": 0.04, "isotope": "2H", "quadrupole_coupling_size_MHz": 0.184, "highest_NQR_line_MHz": 0.14}, "H7": {"Vzz_1e21_V_per_m2": 2.63, "asymmetry": 0.05, "isotope": "2H", "quadrupole_coupling_size_MHz": 0.182, "highest_NQR_line_MHz": 0.139}, "H8": {"Vzz_1e21_V_per_m2": 2.84, "asymmetry": 0.07, "isotope": "2H", "quadrupole_coupling_size_MHz": 0.196, "highest_NQR_line_MHz": 0.151}, "H9": {"Vzz_1e21_V_per_m2": 2.9, "asymmetry": 0.05, "isotope": "2H", "quadrupole_coupling_size_MHz": 0.2, "highest_NQR_line_MHz": 0.152}, "H10": {"Vzz_1e21_V_per_m2": 2.51, "asymmetry": 0.06, "isotope": "2H", "quadrupole_coupling_size_MHz": 0.173, "highest_NQR_line_MHz": 0.132}, "N1": {"Vzz_1e21_V_per_m2": -8.03, "asymmetry": 0.17, "Vzz_axis": "towards a neighbouring C", "isotope": "14N", "quadrupole_coupling_size_MHz": 3.97, "highest_NQR_line_MHz": 3.14}, "N2": {"Vzz_1e21_V_per_m2": -10.8, "asymmetry": 0.08, "Vzz_axis": "at 71° to its shortest bond (to C)", "isotope": "14N", "quadrupole_coupling_size_MHz": 5.35, "highest_NQR_line_MHz": 4.13}}}, "ground_state": {"method": "r²SCAN+rVV10", "program": "dft", "energy_above_hull_meV_per_atom": 204, "magnetic_order": "none"}, "notes_on_the_results": {"notes": ["By Löwdin's projections, N1's p orbital along the axis of Vzz holds 1.49 electrons, and the two across it 1.11 each on average; N2's p orbital along the axis of Vzz holds 1.68 electrons, and the two across it 1.12 each on average. These counts move charge from anions to cations, so they compare only between sites with like neighbours, and to about 0.03 electron. In our tests such counts followed large changes of a gradient, but not always those of about 10%."]}, "run_times": {"this_property": ["r²SCAN+rVV10 single point with electric field gradients (44 atoms, 96 k-points): 24 s on 16 vCPUs (Intel Xeon).", "r²SCAN+rVV10 single point (44 atoms, 96 k-points): 31 s on 16 vCPUs (Intel Xeon).", "Together these used 15 vCPU-minutes."]}}